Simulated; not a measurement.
{"formula": "Y3Mg2Pd2", "space_group": "Cmmm", "property": "magnetic ground state among collinear orders", "method": {"name": "r²SCAN", "program": "dft", "known_error": "On metals with no moment on V to Ni or in an f shell in our tests, it told rightly whether a magnet has a net moment or is an antiferromagnet in 4 of 7, gave moments to 7 of 18 that have no magnetic order, and made weak magnets' moments several times too large. Its competing phases and elements may have used any of our builds. Put on one zero, their energies agreed within 0.13 meV per atom in nine of ten, but about one magnetic run in fifty ended in another state."}, "notes": ["The moments are spins alone, and a site's is that within a sphere whose radius is about 0.4 of its atom's shortest bond.", "A label such as Y1 counts that element's sites, in the structure's order."], "caution": "Some of these results are doubtful; see the notes after them.", "values": {"magnetic_order": "ferromagnetic", "kind_of_order_is_decided_in_this_method": false, "net_moment_μB_per_formula_unit": 0.34, "magnetisation_T": 0.023, "site_moments_μB": {"Y1": 0.16}, "spin_polarisation_at_fermi_level_percent": -2, "list_of_orders": [{"order": "parallel spins", "energy_meV_per_magnetic_atom": 0}, {"order": "no moments", "energy_meV_per_magnetic_atom": 11.1}]}, "structure": {"cell": {"a": 4.166, "b": 22.255, "c": 3.692}, "sites": [["Y", "2a", 0, 0, 0], ["Y", "4i", 0, 0.1747, 0], ["Mg", "4j", 0, 0.4159, 0.5], ["Pd", "4j", 0, 0.29, 0.5]], "relaxed_in": "r²SCAN", "starting_structure": "a calculated one from the Alexandria database"}, "ground_state": {"method": "r²SCAN", "program": "dft", "energy_above_hull_meV_per_atom": 60}, "notes_on_the_results": {"notes": ["By their coarse meshes of k-points, the list's energies can be several meV off.", "The polarisation is averaged over about 0.1 eV, and is negative since it favours the minority spin.", "The magnetic order is undecided, since a rougher run with opposed spins, which are slight within the atomic spheres, ended near or below parallel spins and wasn't followed up. The values are for the lowest of the other states. DFT often gives a metal weak moments that the real one lacks, so this one's may not be real.", "No state is clearly lower than this one, of those found from seven collinear starts. The list's distances and energies, per magnetic atom, are from rougher runs with fewer k-points, on the structure relaxed from parallel spins. With the two compared states relaxed and with the full k-points, the best other state lies 13.6 meV per magnetic atom higher. One rougher run, whose opposed spins are slight within the atomic spheres, ended 0.9 meV per magnetic atom below parallel spins, and isn't counted among the other states. So parallel spins may lead by less or not at all. The atoms that count as magnetic here are 1/3 of the Y."]}}